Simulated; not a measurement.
{"formula": "SrAs2P", "space_group": "C2/m", "property": "orbital make-up of the electronic states", "method": {"name": "r²SCAN, with Löwdin's projections of the states", "program": "our DFT code", "known_error": "In our tests on 61 crystals, our DFT code and VASP agreed within 0.05 eV on a centre and 1 point on a share nine times in ten, but another choice of orbitals often changes a share by 10 to 60% of itself, and typically moves a centre by 0.1 eV, or by 0.3 for an early metal's d and 0.7 for a metal's p."}, "notes": ["Our DFT code projects the states on free atoms' orbitals, made orthogonal by Löwdin's method, and our own script averages over energy, so counts and shares are approximate.", "A shell's centre is the mean energy of the middle 80% of its filled states, over all its element's atoms, and its marks are the means around their 10% and 90% points. Its count includes its share of the bonds, so a formally empty shell has one too.", "Energies are from the Fermi level, and states are counted down to −17 eV. A shell may have gaps between its marks, so its centre is a mean and needn't be a level. Weight in a distant band can pull a mark far out, and the centre too.", "Densities of states are of both spins, and are converged to about 5%, except beside narrow peaks and in dips. Those at the Fermi level are averaged over about 0.1 eV, so beside a steep edge they take in its tail.", "The rest of the states lies in shells that aren't named, such as most elements' outer s, or in no orbital, as between the atoms. Most metals' empty p shells aren't projected on, so their neighbours' counts and shares take in part of that weight.", "The empty d shell of Sr is projected on for the shares, and not for the counts.", "The d shell of Sr is wide enough to take in part of the neighbours' states, so its weight at the Fermi level can be too high."], "caution": "The crystal's structure or ground state is in some doubt; see the notes after the results.", "values": {"filled_shells": {"As 4s": {"electrons_per_atom": 1.7, "centre_eV": -11.28, "lower_mark_eV": -14.0, "upper_mark_eV": -6.1}, "As 4p": {"electrons_per_atom": 3.8, "centre_eV": -3.49, "lower_mark_eV": -7.7, "upper_mark_eV": -1.4}, "P 3p": {"electrons_per_atom": 3.4, "centre_eV": -4.89, "lower_mark_eV": -10.9, "upper_mark_eV": -2.1}}, "states_at_the_fermi_level_per_eV_per_atom": 0.014, "mean_states_per_eV_per_atom_in_ranges_from_the_fermi_level": {"−1.5 to 0 eV": 0.18, "−0.3 to 0 eV": 0.029, "0 to 0.3 eV": 0.043, "0 to 1.5 eV": 0.4}, "shares_at_the_fermi_level_percent": {"As 4p": 60, "Sr 4d": 13, "P 3p": 11, "As 4s": 4, "the rest": 11}, "states_at_the_fermi_level_per_eV_per_atom_of_its_element": {"Sr 4d": 0.007, "As 4s": 0.001, "As 4p": 0.017, "P 3p": 0.006}}, "structure": {"cell": {"a": 9.518, "b": 7.603, "c": 5.879, "beta": 113.1}, "sites": [["Sr", "4i", 0.1691, 0, 0.3478], ["As", "8j", 0.1322, 0.2407, 0.8085], ["P", "4i", 0.5028, 0, 0.8101]], "relaxed_in": "r²SCAN", "starting_structure": "a calculated one, made by putting other elements into a structure from the Materials Project or the Crystallography Open Database and relaxing it with the learned potential PET-OMat"}, "ground_state": {"method": "r²SCAN", "program": "our DFT code", "energy_above_hull_meV_per_atom": 11, "magnetic_order": "none"}, "notes_on_the_results": {"notes": ["Within 1.5 eV of the Fermi level the density of states, per eV and atom and averaged over about 0.1 eV, is highest (0.72) at +1.30 eV. Within 1.5 eV of the Fermi level it is lowest (0.009) at −0.05 eV.", "The remaining notes are on the crystal's structure and ground state.", "The ground state's bands, in r²SCAN, touch or overlap only slightly, and that functional can close a real gap."]}, "run_times": {"this_property": ["Our DFT code, r²SCAN single point with density of states, 2 runs (8 atoms, 150 k-points, 12×12×12 k-mesh for the density of states): 27 to 28 s each on 16 vCPUs (AMD EPYC).", "Of these, the runs added for the analysis of the shells (methods run: r²SCAN) used 7.2 vCPU-minutes.", "Of these, the runs added for the analysis of the Fermi level (methods run: r²SCAN) used 7.5 vCPU-minutes.", "A calculation may also rest on runs that weren't added for it."]}}